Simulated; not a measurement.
{"formula": "RbTl2LaCl6", "space_group": "R3", "property": "orbital make-up of the electronic states", "method": {"name": "r²SCAN+rVV10, with Löwdin's projections of the states", "program": "our DFT code", "known_error": "In our tests on 61 crystals, our DFT code and VASP agreed within 0.05 eV on a centre and 1 point on a share nine times in ten, but another choice of orbitals often changes a share by 10 to 60% of itself, and typically moves a centre by 0.1 eV, or by 0.3 for an early metal's d and 0.7 for a metal's p."}, "notes": ["Our DFT code projects the states on free atoms' orbitals, made orthogonal by Löwdin's method, and our own script averages over energy, so counts and shares are approximate.", "A shell's centre is the mean energy of the middle 80% of its filled states, over all its element's atoms, and its marks are the means around their 10% and 90% points. Its count includes its share of the bonds, so a formally empty shell has one too.", "Energies are from the valence-band top, and states are counted down to −12 eV, or −17 for Rb 4p, Tl 6s, Tl 6p, La 5d and Cl 3p. A shell may have gaps between its marks, so its centre is a mean and needn't be a level. Weight in a distant band can pull a mark far out, and the centre too.", "The shares of the highest filled and the lowest empty state are means over any states that are degenerate with them. Those within 0.3 eV can differ, since a flatter band nearby can outweigh that state.", "The rest of the states lies in shells that aren't named, such as most elements' outer s, or in no orbital, as between the atoms. Most metals' empty p shells aren't projected on, so their neighbours' counts and shares take in part of that weight.", "The d shell of La is wide enough to take in part of the neighbours' states, so its weight in the filled states can be too high.", "The f shell of La is empty in the free atom, so its count is mixed in from other states, and its weight in the filled states depends much on the projection.", "r²SCAN puts the empty f levels of La too low, so their share of the lowest empty states can be too high.", "These states are calculated without spin–orbit coupling, which would split Rb 4p and Tl 6p.", "The remaining notes are on the crystal's structure and ground state.", "Without spin–orbit coupling, the gap in r²SCAN+rVV10 of a halide of Tl or Pb is typically about 10% too narrow.", "With spin–orbit coupling a gap in r²SCAN+rVV10 is usually too narrow, so it needn't be nearer the real one than the gap without."], "caution": "The crystal's structure or ground state is in some doubt; see the notes after the results.", "values": {"filled_shells": {"Rb 4p": {"electrons_per_atom": 6.0, "centre_eV": -8.81, "lower_mark_eV": -8.9, "upper_mark_eV": -8.8}, "Tl 6s": {"electrons_per_atom": 2.0, "centre_eV": -2.74, "lower_mark_eV": -4.1, "upper_mark_eV": -0.1}, "Tl 6p": {"electrons_per_atom": 0.7, "centre_eV": null, "lower_mark_eV": null, "upper_mark_eV": -1.2}, "La 5d": {"electrons_per_atom": 1.5, "centre_eV": null, "lower_mark_eV": null, "upper_mark_eV": -1.2}, "La 4f": {"electrons_per_atom": 0.2, "centre_eV": -1.2, "lower_mark_eV": -1.9, "upper_mark_eV": -0.3}, "Cl 3p": {"electrons_per_atom": 5.5, "centre_eV": -1.49, "lower_mark_eV": -2.5, "upper_mark_eV": -0.7}}, "shares_within_0.3_eV_of_the_valence_band_top_percent": {"Cl 3p": 63, "Tl 6s": 32, "La 5d": 2, "Tl 6p": 1, "La 4f": 1, "the rest": 1}, "shares_within_0.3_eV_of_the_conduction_band_bottom_percent": {"La 4f": 93, "Tl 6p": 3, "Cl 3p": 2, "La 5d": 1, "the rest": 2}, "shares_of_the_highest_filled_state_percent": {"Cl 3p": 60, "Tl 6s": 34, "La 5d": 2, "Tl 6p": 2, "La 4f": 1, "the rest": 1}, "shares_of_the_lowest_empty_state_percent": {"La 4f": 79, "Tl 6p": 15, "La 5d": 1, "Cl 3p": 1, "the rest": 4}}, "structure": {"cell": {"a": 8.025, "c": 18.564}, "sites": [["Rb", "3a", 0, 0, 0], ["Tl", "3a", 0, 0, 0.2264], ["Tl", "3a", 0, 0, 0.7417], ["La", "3a", 0, 0, 0.5168], ["Cl", "9b", -0.0044, 0.2622, 0.6157], ["Cl", "9b", 0.0602, 0.7231, 0.1127]], "relaxed_in": "r²SCAN+rVV10", "starting_structure": "a calculated one from the Alexandria database"}, "ground_state": {"method": "r²SCAN+rVV10", "program": "our DFT code", "energy_above_hull_meV_per_atom": 83, "magnetic_order": "none"}, "notes_on_the_results": {"notes": ["Part of Tl 6p lies far down, among the s bands, which pull its lower mark down to −14.0 eV, and can pull its centre too, which comes out at −3.98 eV, so neither is given as a value.", "Part of La 5d lies far down, among the s bands, which pull its lower mark down to −13.7 eV, and can pull its centre too, which comes out at −3.59 eV, so neither is given as a value.", "The highest energy at which Rb 4p holds most of the states is −8.74 eV, and the next band begins 4.55 eV above that.", "The remaining notes are on the crystal's structure and ground state.", "The crystal's relaxation moved far from the starting structure."]}, "run_times": {"this_property": ["Our DFT code, r²SCAN+rVV10 single point with density of states (10 atoms, 4×4×4 k-mesh, 9×9×9 k-mesh for the density of states): 41 s on 16 vCPUs (Intel Xeon)."]}}